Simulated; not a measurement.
{"material": "amorphous SiO₂/largely crystalline HfO₂ with an oxide layer of 75% Sm and 25% P", "family": "dipole layers between amorphous silica and largely crystalline hafnia", "design": {"dopant": "Sm", "codopant": "P", "share": 25}, "added_cations_1e14_per_cm2": {"P": 1.81, "Sm": 5.44}, "method": "Learned potentials made this structure. NEP89 quenched the two films, and PET-MAD relaxed them, and then, with every mass set to 25 u, melted the middle of the stack at 5000 K, held it at 3200 K for 4.5 ps, cooled it to 1400 K in 9 ps and then to 100 K, and relaxed it. r²SCAN in our DFT code at 500 eV (PAW, Γ point, dipole correction) then relaxed it for up to 12 steps, towards 0.12 eV/Å. Atoms tagged 0 stayed where the potentials put them, and those tagged 2 moved as one body. The undoped stacks' and crystalline oxides' values were calculated beforehand in our DFT code, with the same PAW files. A threshold shift is the vacuum step of a blank, which is the same stack with a layer of HfO₂, less this stack's. The learned potential is poor for open 4f shells, so it melted Y in place of Sm, and only the DFT relaxation tells the two apart. There Sm is trivalent, with its 4f electrons held in the core, so their levels are left out of the gap. In trials with P alone, no chain of bonds joined the silica to the hafnia in 3 of 16 cells. The shift of such a cell is that of two separate faces with the oxide between them, and not of a bonded gate stack.", "check_against_measurements": "This method missed its check: for six elements, differences between mean shifts were 0.32 V off, where 0.25 was allowed and predicting no change gives 0.44. That supports a large change's direction, and not its size. The other quantities are unchecked. No measured shift was compared for P. No measured shift was compared for Sm.", "limits": "There is no silicon channel, gate metal or fixed charge, and the layer was put at the interface by hand. The potentials have no explicit long-range electrostatics. PET-MAD's energies favour large dipoles more than r²SCAN's do, so it probably exaggerates differences between layers. The slab's free faces can set its gap. The melt's height is fixed by an assumed volume for each oxide, which the added thickness mostly repeats.", "note": "This is one small glass. Its step scatters from glass to glass by 0.6 to 1.2 V, depending on the layer, so only the mean of many is a prediction. A state's shares are as our DFT code divides it among the atoms, and another division would give other shares.", "caution": "Some of these results are doubtful; see the notes after them.", "zero_of_the_shifts": "The blank only adds HfO₂ to HfO₂, which should shift nothing, yet its vacuum step lies 0.26 ± 0.05 V from that of the stack with no layer, for an unknown cause. So the zero of these shifts is unsure by about that much, and those from the blank were mostly more negative than the measured ones.", "threshold_shift_of_all_cells_V": {"mean": -0.531, "standard_error": 0.08, "cells": 126, "mean_from_the_stack_with_no_layer": -0.278}, "r2SCAN": {"vacuum_step_hafnia_less_silica_eV": -0.418, "slab_gap_eV": 4.548, "highest_filled_state_shares": {"O": 0.95, "Si": 0.0, "Hf": 0.05, "P": 0.0, "Sm": 0.0}, "lowest_empty_state_shares": {"O": 0.68, "Si": 0.22, "Hf": 0.04, "P": 0.0, "Sm": 0.06}, "threshold_shift_V": -0.378, "largest_force_left_eV_per_angstrom": 0.409, "dopants": {"P": {"effective_coordination_number": 3.93, "oxygen_bond_angstrom": 1.548, "share_of_its_oxygens_on_Si": 0.0, "share_of_its_oxygens_on_Hf": 0.38}, "Sm": {"effective_coordination_number": 5.42, "oxygen_bond_angstrom": 2.348, "share_of_its_oxygens_on_Si": 0.24, "share_of_its_oxygens_on_Hf": 0.72}}, "Si_O_Si_bridges": 43, "oxygens_on_one_Si": 10, "O_O_bonds": 0}, "structure_from_the_learned_potentials": {"cell_angstrom": [10.5, 10.5, 30.0], "elements": "O Si O O Si O O O Si O O O Si Si O O Si O O Si Si Si O O O O O O O Si Si O O Si O Si Si O Si O O O O O O O Si O O Si O Si O Si O Si O O O Si O O O Si O O Si Si O O O O O O Hf O O Hf O Hf O Hf O O Hf O O O O O O Hf O O Hf Hf O O Hf O Hf O O O O O O Hf Hf Hf O Hf O Hf Hf O Hf O O O O Hf O O O Hf Hf O O Hf O O O Hf O O Hf O O O Hf O O O O O O P Sm Sm O O O O P O O Sm Sm Sm O Sm O O O O", "tags": "1110100111100111100000000110110111001101000010001111101001101001000010112221222212112121221121211111221121111122211211221122122112221211122212211111111111111111111111", "positions_angstrom": [[9.417, 6.359, 11.122], [10.386, 7.671, 11.369], [5.942, 6.11, 9.354], [5.727, 4.44, 7.505], [5.748, 8.303, 11.217], [9.86, 3.636, 6.105], [4.069, 10.345, 7.844], [7.223, 8.131, 10.585], [2.083, 1.336, 11.131], [6.881, 3.804, 9.858], [5.591, 9.947, 11.702], [3.89, 1.062, 5.501], [5.192, 7.603, 6.289], [5.914, 1.015, 11.189], [0.782, 4.815, 10.164], [3.17, 5.876, 9.484], [1.545, 6.1, 9.497], [2.062, 2.992, 5.854], [9.553, 6.292, 6.263], [6.739, 4.906, 8.663], [4.602, 10.347, 6.299], [10.162, 10.208, 6.731], [0.714, 2.523, 8.042], [4.682, 3.587, 5.417], [3.867, 2.398, 7.76], [8.183, 2.377, 18.794], [2.417, 0.058, 12.053], [0.279, 1.008, 5.934], [8.862, 2.191, 9.244], [8.431, 8.596, 9.6], [3.622, 2.554, 6.14], [1.257, 7.369, 10.501], [4.919, 1.775, 12.206], [6.632, 2.256, 19.199], [6.201, 0.14, 6.466], [4.479, 6.776, 9.133], [0.296, 6.235, 13.906], [0.582, 1.469, 10.499], [4.22, 1.172, 8.786], [3.045, 1.219, 9.852], [7.399, 4.626, 5.529], [4.439, 8.884, 5.591], [8.222, 4.952, 7.976], [5.248, 6.187, 5.495], [5.604, 1.173, 9.61], [1.017, 6.368, 7.971], [5.783, 4.693, 5.913], [9.318, 7.638, 8.599], [0.272, 7.626, 12.955], [10.137, 4.91, 11.347], [4.317, 4.015, 13.611], [3.737, 2.597, 13.058], [2.985, 10.234, 16.563], [8.778, 4.847, 6.43], [7.807, 7.107, 17.32], [7.301, 9.563, 6.969], [8.658, 9.953, 6.19], [2.497, 2.7, 11.993], [5.373, 7.396, 12.454], [10.303, 7.266, 7.355], [7.387, 1.649, 11.362], [10.142, 0.188, 8.285], [4.367, 7.405, 7.66], [8.041, 2.849, 10.457], [7.586, 9.566, 8.572], [0.325, 8.695, 6.701], [10.347, 1.604, 9.053], [0.586, 2.57, 6.426], [9.072, 3.712, 11.344], [6.732, 8.081, 6.566], [9.585, 8.951, 10.744], [4.563, 8.075, 10.115], [8.778, 9.464, 22.568], [5.279, 6.742, 22.768], [1.78, 8.216, 24.153], [3.846, 8.725, 19.614], [3.521, 1.82, 24.577], [0.026, 0.379, 23.047], [5.272, 4.212, 22.571], [0.026, 5.628, 23.054], [7.075, 5.466, 20.906], [5.281, 8.215, 24.158], [3.523, 5.523, 20.953], [0.692, 0.873, 16.378], [7.027, 0.378, 23.054], [1.782, 5.342, 19.052], [7.025, 1.817, 24.582], [7.106, 4.486, 16.022], [0.029, 9.511, 24.52], [1.777, 6.741, 22.765], [10.19, 3.851, 16.755], [8.728, 3.854, 20.476], [1.776, 1.492, 22.761], [9.03, 7.686, 19.94], [8.773, 2.964, 24.158], [1.883, 9.697, 20.381], [3.487, 0.286, 20.969], [3.647, 3.035, 20.18], [5.23, 4.367, 15.514], [9.103, 10.175, 18.47], [1.773, 2.964, 24.155], [7.032, 9.511, 24.531], [8.705, 5.166, 18.894], [5.674, 3.415, 18.545], [3.528, 7.072, 24.577], [3.298, 8.512, 14.092], [3.701, 3.842, 16.604], [5.193, 4.361, 20.411], [8.841, 5.314, 16.596], [3.328, 6.826, 19.305], [0.025, 1.817, 24.578], [3.527, 5.628, 23.052], [8.778, 6.742, 22.766], [3.916, 10.221, 13.373], [1.758, 3.75, 20.291], [8.776, 1.495, 22.765], [0.012, 6.495, 19.35], [1.469, 7.795, 19.941], [3.531, 9.514, 24.529], [0.03, 7.069, 24.582], [10.445, 5.233, 20.939], [8.698, 9.638, 20.323], [5.284, 9.462, 22.572], [5.277, 1.491, 22.768], [6.79, 2.927, 20.711], [8.78, 8.215, 24.155], [7.026, 5.627, 23.056], [10.424, 2.785, 20.229], [5.617, 0.972, 19.103], [3.526, 0.378, 23.051], [7.016, 4.26, 24.532], [1.783, 9.463, 22.568], [1.789, 2.872, 18.385], [5.273, 2.966, 24.157], [7.149, 0.248, 20.995], [0.04, 10.405, 20.9], [5.324, 9.927, 20.396], [8.767, 4.214, 22.574], [7.031, 7.068, 24.583], [1.773, 4.213, 22.572], [7.189, 6.743, 19.217], [0.019, 4.26, 24.528], [3.522, 4.263, 24.529], [5.257, 6.056, 19.097], [1.568, 0.036, 18.538], [5.733, 9.507, 17.082], [10.481, 6.466, 17.392], [6.181, 0.067, 16.038], [3.652, 6.448, 13.39], [9.029, 8.901, 16.768], [5.456, 10.059, 14.723], [1.719, 6.02, 14.66], [7.695, 10.413, 15.836], [3.081, 6.855, 17.371], [1.505, 10.226, 16.967], [0.787, 8.917, 16.695], [6.687, 8.543, 19.862], [3.84, 2.096, 17.947], [10.26, 1.976, 18.04], [1.709, 4.979, 16.813], [3.439, 1.496, 14.194], [4.151, 8.292, 16.162], [9.514, 6.205, 14.88], [0.319, 4.997, 12.806], [5.677, 1.479, 16.362], [4.768, 6.233, 15.185]]}, "structure_after_r2SCAN": {"cell_angstrom": [10.5, 10.5, 30.0], "elements": "O Si O O Si O O O Si O O O Si Si O O Si O O Si Si Si O O O O O O O Si Si O O Si O Si Si O Si O O O O O O O Si O O Si O Si O Si O Si O O O Si O O O Si O O Si Si O O O O O O Hf O O Hf O Hf O Hf O O Hf O O O O O O Hf O O Hf Hf O O Hf O Hf O O O O O O Hf Hf Hf O Hf O Hf Hf O Hf O O O O Hf O O O Hf Hf O O Hf O O O Hf O O Hf O O O Hf O O O O O O P Sm Sm O O O O P O O Sm Sm Sm O Sm O O O O", "tags": "1110100111100111100000000110110111001101000010001111101001101001000010112221222212112121221121211111221121111122211211221122122112221211122212211111111111111111111111", "positions_angstrom": [[9.42, 6.415, 11.078], [10.379, 7.74, 11.316], [5.942, 6.114, 9.342], [5.727, 4.44, 7.505], [5.739, 8.394, 11.205], [9.86, 3.636, 6.105], [4.069, 10.345, 7.844], [7.209, 8.142, 10.582], [2.087, 1.322, 11.132], [6.894, 3.826, 9.866], [5.591, 10.046, 11.612], [3.89, 1.062, 5.501], [5.192, 7.603, 6.289], [5.914, 1.111, 11.161], [0.806, 4.856, 10.209], [3.169, 5.886, 9.479], [1.549, 6.126, 9.5], [2.062, 2.992, 5.854], [9.553, 6.292, 6.263], [6.739, 4.906, 8.663], [4.602, 10.347, 6.299], [10.162, 10.208, 6.731], [0.714, 2.523, 8.042], [4.682, 3.587, 5.417], [3.867, 2.398, 7.76], [8.029, 2.94, 18.864], [2.448, 0.033, 12.026], [0.279, 1.008, 5.934], [8.873, 2.216, 9.238], [8.418, 8.595, 9.592], [3.622, 2.554, 6.14], [1.246, 7.429, 10.447], [4.922, 1.897, 12.148], [6.477, 2.779, 19.25], [6.201, 0.14, 6.466], [4.479, 6.776, 9.133], [0.196, 6.404, 13.885], [0.585, 1.446, 10.491], [4.22, 1.172, 8.786], [3.049, 1.212, 9.847], [7.399, 4.626, 5.529], [4.439, 8.884, 5.591], [8.222, 4.952, 7.976], [5.248, 6.187, 5.495], [5.618, 1.252, 9.573], [1.017, 6.368, 7.971], [5.783, 4.693, 5.913], [9.318, 7.638, 8.599], [0.24, 7.752, 12.892], [10.135, 4.973, 11.364], [4.262, 4.038, 13.654], [3.717, 2.635, 13.049], [3.123, 10.391, 16.783], [8.778, 4.847, 6.43], [7.428, 7.52, 17.272], [7.301, 9.563, 6.969], [8.658, 9.953, 6.19], [2.471, 2.698, 11.978], [5.35, 7.636, 12.53], [10.303, 7.266, 7.355], [7.405, 1.692, 11.356], [10.142, 0.188, 8.285], [4.367, 7.405, 7.66], [8.066, 2.883, 10.459], [7.586, 9.566, 8.572], [0.325, 8.695, 6.701], [10.347, 1.604, 9.053], [0.586, 2.57, 6.426], [9.092, 3.758, 11.332], [6.732, 8.081, 6.566], [9.569, 9.012, 10.7], [4.567, 8.074, 10.112], [8.632, 10.033, 22.6], [5.133, 7.31, 22.799], [1.633, 8.784, 24.185], [3.709, 9.23, 19.728], [3.374, 2.389, 24.609], [-0.121, 0.948, 23.079], [5.126, 4.781, 22.602], [-0.121, 6.197, 23.086], [6.935, 6.006, 20.933], [5.135, 8.784, 24.189], [3.34, 6.076, 20.985], [1.313, 1.648, 16.464], [6.88, 0.946, 23.086], [1.594, 5.924, 19.075], [6.878, 2.386, 24.614], [7.063, 4.747, 16.106], [-0.117, 10.08, 24.552], [1.63, 7.31, 22.797], [10.059, 4.352, 16.85], [8.56, 4.41, 20.511], [1.629, 2.06, 22.793], [8.87, 8.273, 19.848], [8.627, 3.533, 24.19], [1.754, 10.211, 20.442], [3.355, 0.849, 20.986], [3.461, 3.598, 20.297], [5.241, 4.262, 15.617], [8.955, 10.779, 18.513], [1.627, 3.532, 24.186], [6.886, 10.08, 24.562], [8.564, 5.72, 18.914], [5.492, 3.901, 18.571], [3.382, 7.64, 24.609], [3.446, 8.673, 14.311], [3.571, 4.055, 16.618], [5.018, 4.885, 20.438], [8.684, 5.758, 16.611], [3.148, 7.363, 19.336], [-0.121, 2.385, 24.61], [3.38, 6.197, 23.084], [8.632, 7.311, 22.798], [3.982, 10.267, 13.357], [1.573, 4.377, 20.395], [8.629, 2.063, 22.796], [-0.158, 7.044, 19.309], [1.288, 8.357, 19.909], [3.385, 10.082, 24.56], [-0.116, 7.638, 24.613], [10.286, 5.822, 20.964], [8.554, 10.191, 20.354], [5.138, 10.031, 22.604], [5.13, 2.059, 22.8], [6.605, 3.466, 20.758], [8.634, 8.784, 24.186], [6.88, 6.196, 23.087], [10.264, 3.356, 20.322], [5.512, 1.456, 19.104], [3.38, 0.946, 23.083], [6.87, 4.828, 24.563], [1.636, 10.031, 22.599], [1.607, 3.488, 18.537], [5.127, 3.534, 24.188], [7.009, 0.798, 21.031], [-0.098, 10.953, 20.912], [5.19, 10.458, 20.457], [8.621, 4.783, 22.605], [6.884, 7.636, 24.614], [1.627, 4.781, 22.603], [7.025, 7.257, 19.242], [-0.128, 4.828, 24.559], [3.376, 4.831, 24.56], [5.093, 6.594, 19.156], [1.586, 0.579, 18.601], [6.112, 10.162, 16.933], [10.197, 7.13, 17.349], [6.368, 0.645, 15.761], [3.654, 6.505, 13.511], [8.806, 9.387, 16.825], [5.642, 10.422, 14.559], [1.608, 6.255, 14.655], [7.882, 11.131, 15.539], [3.041, 7.315, 17.392], [1.65, 10.752, 17.001], [0.607, 9.711, 16.662], [6.536, 9.088, 19.855], [3.511, 2.424, 18.122], [10.16, 2.414, 18.09], [1.67, 5.359, 16.83], [3.423, 1.498, 14.144], [4.562, 8.483, 16.275], [9.387, 6.423, 14.808], [0.25, 5.11, 12.844], [5.755, 2.059, 15.944], [4.793, 6.227, 15.277]]}, "notes_on_the_results": {"known_limit": "Where our DFT code holds a lanthanide's 4f shell in the core, it uses pslibrary's PAW files with an added f projector. That projector was set by agreement with VASP, so a repeat in VASP isn't wholly independent. "}, "run_times": ["melt and quench of 2 cells with the learned potential PET-MAD, 64 runs (166 atoms): 2,978 to 6,451 s each on 4 vCPUs (AMD EPYC, Intel Xeon).", "r²SCAN relaxation in our DFT code, 128 runs (166 atoms): 169 to 1,270 s each on 16 vCPUs (AMD EPYC, Intel Xeon).", "HSE06 single point in our DFT code, 3 runs (166 atoms): 434 to 578 s each on 16 vCPUs (AMD EPYC)."]}